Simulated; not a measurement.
{"formula": "ScTiW2C3", "space_group": "Cm", "property": "Bader charges", "method": {"name": "r²SCAN, with Bader's analysis of the density", "program": "our DFT code", "known_error": "In our tests on over 100 crystals, our DFT code's and VASP's mean charges of an element differed by 0.01 e in the median, and by about 0.3 e at most, in perchlorates, where our DFT code's match a calculation with all the electrons."}, "notes": ["Sites are numbered by element in the order of the structure's list, and are given only where an element's atoms differ by 0.05 e or more.", "A Bader charge is not an oxidation state: in a salt it's usually smaller, and in an alloy it also counts how the atoms share the space.", "Our own script averages the atoms' charges, and gives any maximum of the density on a bond between two like atoms of a non-metal or metalloid to those atoms.", "Electrons between the atoms, as in an electride, count as an atom's unless the density has a maximum there.", "The values leave out spin–orbit coupling."], "structure": {"cell": {"a": 10.463, "b": 3.115, "c": 5.317, "beta": 104.1}, "sites": [["Sc", "2a", 0, 0, 0], ["Ti", "2a", 0.2427, 0, 0.7212], ["W", "2a", 0.4788, 0, 0.5033], ["W", "2a", 0.7543, 0, 0.2061], ["C", "2a", 0.3629, 0, 0.1044], ["C", "2a", 0.621, 0, 0.8442], ["C", "2a", 0.8641, 0, 0.6036]], "relaxed_in": "r²SCAN", "starting_structure": "a calculated one from the Open Quantum Materials Database"}, "values": {"mean_charges_e": {"Sc": 1.65, "Ti": 1.68, "W": 1.01, "C": -1.78}, "charges_of_unlike_sites_e": {"C1": -1.74, "C2": -1.83, "C3": -1.78}, "mean_basin_volumes_Å3": {"Sc": 9.1, "Ti": 8.8, "W": 15.9, "C": 11.5}}, "ground_state": {"method": "r²SCAN", "program": "our DFT code", "energy_above_hull_meV_per_atom": 53, "magnetic_order": "none"}, "run_times": {"this_property": ["Our DFT code, r²SCAN single point with Bader charges (7 atoms, 1,024 k-points): 40 s on 4 vCPUs (AMD EPYC)."]}}